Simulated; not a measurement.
{"formula": "ZnInGaO4", "space_group": "R3m", "property": "point defect", "of": {"defect": "Co on Zn's site"}, "method": {"name": "HSE06 supercell at one k-point, with the atoms relaxed from where r²SCAN left them after a search in PBEsol, and corrected for its size", "program": "VASP 6.6.1, with our DFT code for the band gap and the permittivities, and pydefect 0.10.1 for the correction", "known_error": "Twelve levels of V to Ni in five semiconductors, none an oxide or halide, lay 0.2 eV too near the valence band on average and up to 0.75; those tests had no relaxation in the hybrid. This method failed a later check on 3d metals on a host atom's site, though it would have passed without the cases in Ge. It missed 10 of 29 measured levels, and we allowed at most a fifth. With each missed one put at a band edge, it was off by 22% of the gap on average, and a guess of mid-gap by 22%. That leaves out 16 more, which it hadn't settled or hadn't been run for. Of the 14 in hosts other than Ge it missed 1, and was off by 9%, against that guess's 22%."}, "notes": ["Charges from +3 to −1 were calculated, in a supercell of 63 atoms whose images lie 9.9 Å apart. There, at one mean-value k-point, away from Γ, VASP relaxed 28 defect structures with PBEsol, and then, with r²SCAN, the best at each charge that the defect held. A relaxation stops, often at its first step in the second functional, once it is predicted to gain under 4 meV more in the first or 8 meV in the second, and that gain is counted. One that runs out of steps may have up to 50 meV left. The size correction (after Kumagai and Oba) uses a static permittivity of 9.4 to 13.0 by axis.", "The remaining notes are on the crystal's structure and ground state.", "The gap of an oxide of Zn, Cd, In or tetravalent Sn in r²SCAN is often half the real one."], "caution": "Some of these results are doubtful; see the notes after them.", "structure": {"cell": {"a": 3.311, "c": 25.764}, "sites": [["Zn", "3a", 0, 0, 0], ["In", "3a", 0, 0, 0.2157], ["Ga", "3a", 0, 0, 0.4316], ["O", "3a", 0, 0, 0.0977], ["O", "3a", 0, 0, 0.3553], ["O", "3a", 0, 0, 0.5074], ["O", "3a", 0, 0, 0.9235]], "relaxed_in": "r²SCAN", "starting_structure": "a calculated one from the Materials Project"}, "values": {"stable_charges": null, "transition_levels": null}, "ground_state": {"method": "r²SCAN", "program": "our DFT code", "energy_above_hull_meV_per_atom": 22, "magnetic_order": "none"}, "notes_on_the_results": {"notes": ["VASP then relaxed the perfect cell and six of the defect's structures in HSE06, on the same lattice. The perfect cell's atoms moved by up to 0.02 Å, which gained 0.02 eV, and the defect's structures were given the same moves beforehand. The valence-band top is the perfect cell's highest level, moved by r²SCAN's step from its k-point to the true top. The gap of 3.03 eV is HSE06's by our DFT code on r²SCAN's structure, plus the 0.02 eV by which relaxing widened it at the cell's k-point.", "With r²SCAN, VASP also ran the states that are stable or nearly so in a larger supercell, of 175 atoms whose images lie 12.8 Å apart, but at a charge of +3, a carrier that was held in the first cell didn't stay localised there. So they all keep the first cell's energies, of which that state's is less sure than usual.", "Its levels in HSE06 aren't settled, since not every run finished soundly.", "Counting from the valence-band top, the study from r²SCAN's energies, in HSE06's gap of 3.01 eV on r²SCAN's structure, has (+2/+1) at 0.79 eV; (+1/0) at 1.98 eV.", "These further numbers aren't settled. By HSE06's own states, at +2, +1, 0 and −1, (+2/+1) lies 0.03 eV above the valence-band top, and (+1/0) lies 1.50 eV above the valence-band top.", "The functionals r²SCAN and DD-RSH-CAM agree that this defect can turn positive (a donor level), but not on its charges: in r²SCAN it is stable at a charge of +2, +1 and 0; in DD-RSH-CAM at +3, +1 and 0. A level counts here however deep it is, and needn't dope the crystal. Further charges may be stable in DD-RSH-CAM. The defect has no settled list of charges in HSE06. The one level that can be compared is (+1/0): r²SCAN and DD-RSH-CAM put it 66% and 55% of the way up their gaps, and differ by 11% of the gap. Levels that aren't settled in HSE06 are left out of this comparison, and the functionals may differ more on those. These results aren't independent: each hybrid starts from r²SCAN's structures and spins and tries no other charge, and r²SCAN takes HSE06's band edges.", "Across a series of dopants on Zn's site in this crystal, r²SCAN, HSE06 and DD-RSH-CAM mostly agree on the trend of the levels that all three give as values. Among 15 dopants, 74 pairs of those levels have the same charges and lie at least 5% of the gap apart in some functional, and all three put 62 of these pairs in the same order. That leaves out any level that one of them doesn't settle, on which they may agree less. On whether a dopant can turn positive, negative, both or neither anywhere in the gap, they agree for 13 of the 15 whose stable charges all three give."]}, "run_times": {"this_property": ["Our DFT code, r²SCAN single point (7 atoms, 121 k-points): 4 s on 4 vCPUs (AMD EPYC).", "Our DFT code, HSE06 single point with band energies (7 atoms, 121 k-points, bands at 3 k-points): 31 s on 16 vCPUs (AMD EPYC).", "Our DFT code, r²SCAN single point with band energies (7 atoms, 432 k-points, bands at 4 k-points): 5 s on 4 vCPUs (AMD EPYC).", "Our DFT code, r²SCAN DFPT Γ-point phonons, permittivity and Born charges with their ground state (7 atoms, 256 k-points, further k-points of its own for the field's response): 15 s on 16 vCPUs (AMD EPYC).", "pydefect, finite-size charge corrections, 40 runs: 2 to 4 s each on 4 vCPUs, summing to 2.0 min.", "Its runs, timed or not, include those on the perfect crystal, and the semilocal search for the defect's structures."]}}